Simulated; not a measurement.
{"series": "Responses to fields and strains: Fluorite oxides with 4 Sn on cation sites, in a cell of 32 formula units, stress-free", "what_changes": "the host", "about": "These values are gathered from the members' own records, and the series may have further members that aren't given here. A pair of members is compared in the methods that have both. The methods disagree on it if two put it in opposite orders, each by more than any stated margin, and it's otherwise too close to tell if one is within that margin. Signs are counted likewise. A percentage is null where the mean size is within the margin. Agreement between methods doesn't show that they're right.", "quantities": [{"quantity": "the polar phase's mean static permittivity", "methods_and_checks": ["DFT, for one domain at 0 K, from structures that the learned potential PET-MAD proposed. Each functional has its own relaxations. Against measurements, the static permittivity of stress-free cells in r²SCAN+rVV10 had errors of −31 to +145% (8 values) in HfO2 and its alloys and −11 to +27% (6 values) in ZrO2 and its alloys."], "members": [{"member": "Hf0.5Zr0.5O2", "r²SCAN+rVV10": 22.9, "r²SCAN": 23.8, "PBEsol": 24.2, "LDA": 22.5, "HSE06": 23.0}, {"member": "HfO2", "r²SCAN+rVV10": 20.9, "r²SCAN": 22.0, "PBEsol": 22.3, "LDA": 20.9, "HSE06": 21.4}, {"member": "ZrO2", "r²SCAN+rVV10": 25.2, "r²SCAN": 25.9, "PBEsol": 26.4, "LDA": 24.3, "HSE06": 24.9}], "agreement": {"margin": 0.2, "all methods": {"on_each_member's_sign": {"agree": 3, "disagree": 0}, "on_each_pair's_order": {"agree": 3, "disagree": 0}}, "r²SCAN against r²SCAN+rVV10": {"on_each_member's_sign": {"agree": 3, "disagree": 0}, "on_each_pair's_order": {"agree": 3, "disagree": 0}, "mean_difference": 0.9, "mean_absolute_difference_as_percent_of_the_mean_size": 3.9, "mean_absolute_difference_in_changes_between_members_as_percent_of_their_mean_size": 9.3}, "PBEsol against r²SCAN+rVV10": {"on_each_member's_sign": {"agree": 3, "disagree": 0}, "on_each_pair's_order": {"agree": 3, "disagree": 0}, "mean_difference": 1.3, "mean_absolute_difference_as_percent_of_the_mean_size": 5.7, "mean_absolute_difference_in_changes_between_members_as_percent_of_their_mean_size": 4.7}, "LDA against r²SCAN+rVV10": {"on_each_member's_sign": {"agree": 3, "disagree": 0}, "on_each_pair's_order": {"agree": 3, "disagree": 0}, "mean_difference": -0.433, "mean_absolute_difference_as_percent_of_the_mean_size": 1.9, "mean_absolute_difference_in_changes_between_members_as_percent_of_their_mean_size": 20.9}, "HSE06 against r²SCAN+rVV10": {"on_each_member's_sign": {"agree": 3, "disagree": 0}, "on_each_pair's_order": {"agree": 3, "disagree": 0}, "mean_difference": 0.1, "mean_absolute_difference_as_percent_of_the_mean_size": 1.3, "mean_absolute_difference_in_changes_between_members_as_percent_of_their_mean_size": 18.6}}}, {"quantity": "the polar phase's e33, in C/m²", "methods_and_checks": ["DFT, for one domain at 0 K, from structures that the learned potential PET-MAD proposed. Each functional has its own relaxations. Signs are for an axis along the polarisation, as counted from the fluorite structure. This quantity wasn't checked against measurements in HfO2 or ZrO2."], "members": [{"member": "Hf0.5Zr0.5O2", "r²SCAN+rVV10": -2.23, "r²SCAN": -2.29, "PBEsol": -2.04, "LDA": -1.98, "HSE06": -2.26}, {"member": "HfO2", "r²SCAN+rVV10": -1.91, "r²SCAN": -2.12, "PBEsol": -1.81, "LDA": -1.75, "HSE06": -2.26}, {"member": "ZrO2", "r²SCAN+rVV10": -2.62, "r²SCAN": -2.47, "PBEsol": -2.32, "LDA": -2.24, "HSE06": -2.27}], "agreement": {"margin": 0.015, "all methods": {"on_each_member's_sign": {"agree": 3, "disagree": 0}, "on_each_pair's_order": {"agree": 0, "disagree": 0, "too_close_to_tell": 3}}, "r²SCAN against r²SCAN+rVV10": {"on_each_member's_sign": {"agree": 3, "disagree": 0}, "on_each_pair's_order": {"agree": 3, "disagree": 0}, "mean_difference": -0.04, "mean_absolute_difference_as_percent_of_the_mean_size": 6.2, "mean_absolute_difference_in_changes_between_members_as_percent_of_their_mean_size": 50.7}, "PBEsol against r²SCAN+rVV10": {"on_each_member's_sign": {"agree": 3, "disagree": 0}, "on_each_pair's_order": {"agree": 3, "disagree": 0}, "mean_difference": 0.197, "mean_absolute_difference_as_percent_of_the_mean_size": 8.7, "mean_absolute_difference_in_changes_between_members_as_percent_of_their_mean_size": 28.2}, "LDA against r²SCAN+rVV10": {"on_each_member's_sign": {"agree": 3, "disagree": 0}, "on_each_pair's_order": {"agree": 3, "disagree": 0}, "mean_difference": 0.263, "mean_absolute_difference_as_percent_of_the_mean_size": 11.7, "mean_absolute_difference_in_changes_between_members_as_percent_of_their_mean_size": 31.0}, "HSE06 against r²SCAN+rVV10": {"on_each_member's_sign": {"agree": 3, "disagree": 0}, "on_each_pair's_order": {"agree": 0, "disagree": 0, "too_close_to_tell": 3}, "mean_difference": -0.01, "mean_absolute_difference_as_percent_of_the_mean_size": 10.8, "mean_absolute_difference_in_changes_between_members_as_percent_of_their_mean_size": 98.6}}}, {"quantity": "the polar phase's d33 with its plane clamped, in pm/V", "methods_and_checks": ["DFT, for one domain at 0 K, from structures that the learned potential PET-MAD proposed. Each functional has its own relaxations. Signs are for an axis along the polarisation, as counted from the fluorite structure. This quantity wasn't checked against measurements in HfO2 or ZrO2."], "members": [{"member": "Hf0.5Zr0.5O2", "r²SCAN+rVV10": -6.07, "r²SCAN": -6.29, "PBEsol": -5.73, "LDA": -5.29, "HSE06": -6.1}, {"member": "HfO2", "r²SCAN+rVV10": -4.93, "r²SCAN": -5.64, "PBEsol": -4.88, "LDA": -4.49, "HSE06": -6.04}, {"member": "ZrO2", "r²SCAN+rVV10": -7.62, "r²SCAN": -7.09, "PBEsol": -6.86, "LDA": -6.26, "HSE06": -6.2}], "agreement": {"margin": 0.05, "all methods": {"on_each_member's_sign": {"agree": 3, "disagree": 0}, "on_each_pair's_order": {"agree": 3, "disagree": 0}}, "r²SCAN against r²SCAN+rVV10": {"on_each_member's_sign": {"agree": 3, "disagree": 0}, "on_each_pair's_order": {"agree": 3, "disagree": 0}, "mean_difference": -0.133, "mean_absolute_difference_as_percent_of_the_mean_size": 7.8, "mean_absolute_difference_in_changes_between_members_as_percent_of_their_mean_size": 46.1}, "PBEsol against r²SCAN+rVV10": {"on_each_member's_sign": {"agree": 3, "disagree": 0}, "on_each_pair's_order": {"agree": 3, "disagree": 0}, "mean_difference": 0.383, "mean_absolute_difference_as_percent_of_the_mean_size": 6.2, "mean_absolute_difference_in_changes_between_members_as_percent_of_their_mean_size": 26.4}, "LDA against r²SCAN+rVV10": {"on_each_member's_sign": {"agree": 3, "disagree": 0}, "on_each_pair's_order": {"agree": 3, "disagree": 0}, "mean_difference": 0.86, "mean_absolute_difference_as_percent_of_the_mean_size": 13.9, "mean_absolute_difference_in_changes_between_members_as_percent_of_their_mean_size": 34.2}, "HSE06 against r²SCAN+rVV10": {"on_each_member's_sign": {"agree": 3, "disagree": 0}, "on_each_pair's_order": {"agree": 3, "disagree": 0}, "mean_difference": 0.0933, "mean_absolute_difference_as_percent_of_the_mean_size": 13.7, "mean_absolute_difference_in_changes_between_members_as_percent_of_their_mean_size": 94.1}}}, {"quantity": "the tetragonal phase's mean static permittivity", "methods_and_checks": ["DFT, for one domain at 0 K, from structures that the learned potential PET-MAD proposed. Each functional has its own relaxations. Against measurements, the static permittivity of stress-free cells in r²SCAN+rVV10 had errors of −31 to +145% (8 values) in HfO2 and its alloys and −11 to +27% (6 values) in ZrO2 and its alloys."], "members": [{"member": "Hf0.5Zr0.5O2", "note": "In r²SCAN and HSE06 the tetragonal cell has distorted with the cell's own period, and only 64 to 71% of the Hf and Zr that could have eight bonds keep them. That can halve its permittivity. The other methods are in a less distorted form.", "r²SCAN+rVV10": 49.1, "r²SCAN": 47.8, "PBEsol": 52.2, "LDA": 57.4, "HSE06": 40.8}, {"member": "HfO2", "note": "In every method the tetragonal cell has distorted with the cell's own period, and only 54 to 64% of the Hf and Zr that could have eight bonds keep them. That can halve its permittivity.", "r²SCAN+rVV10": 40.8, "r²SCAN": 41.8, "PBEsol": 41.0, "LDA": 41.1, "HSE06": 36.0}, {"member": "ZrO2", "note": "In r²SCAN the tetragonal cell has distorted with the cell's own period, and only 71% of the Hf and Zr that could have eight bonds keep them. That can halve its permittivity. The other methods are in a less distorted form.", "r²SCAN+rVV10": 61.5, "r²SCAN": 111.3, "PBEsol": 60.4, "LDA": 48.5}], "agreement": {"margin": 0.5, "all methods": {"on_each_member's_sign": {"agree": 3, "disagree": 0}, "on_each_pair's_order": {"agree": 2, "disagree": 1}}, "r²SCAN against r²SCAN+rVV10": {"on_each_member's_sign": {"agree": 3, "disagree": 0}, "on_each_pair's_order": {"agree": 3, "disagree": 0}, "mean_difference": 16.5, "mean_absolute_difference_as_percent_of_the_mean_size": 34.4, "mean_absolute_difference_in_changes_between_members_as_percent_of_their_mean_size": 246.9}, "PBEsol against r²SCAN+rVV10": {"on_each_member's_sign": {"agree": 3, "disagree": 0}, "on_each_pair's_order": {"agree": 3, "disagree": 0}, "mean_difference": 0.733, "mean_absolute_difference_as_percent_of_the_mean_size": 2.9, "mean_absolute_difference_in_changes_between_members_as_percent_of_their_mean_size": 20.3}, "LDA against r²SCAN+rVV10": {"on_each_member's_sign": {"agree": 3, "disagree": 0}, "on_each_pair's_order": {"agree": 2, "disagree": 1}, "mean_difference": -1.47, "mean_absolute_difference_as_percent_of_the_mean_size": 14.3, "mean_absolute_difference_in_changes_between_members_as_percent_of_their_mean_size": 102.9}, "HSE06 against r²SCAN+rVV10": {"on_each_member's_sign": {"agree": 2, "disagree": 0}, "on_each_pair's_order": {"agree": 1, "disagree": 0}, "mean_difference": -6.55, "mean_absolute_difference_as_percent_of_the_mean_size": 14.6, "mean_absolute_difference_in_changes_between_members_as_percent_of_their_mean_size": 42.2}}}, {"quantity": "the monoclinic phase's mean static permittivity", "methods_and_checks": ["DFT, for one domain at 0 K, from structures that the learned potential PET-MAD proposed. Each functional has its own relaxations. Against measurements, the static permittivity of stress-free cells in r²SCAN+rVV10 had errors of −31 to +145% (8 values) in HfO2 and its alloys and −11 to +27% (6 values) in ZrO2 and its alloys."], "members": [{"member": "Hf0.5Zr0.5O2", "r²SCAN+rVV10": 18.2, "r²SCAN": 18.8, "PBEsol": 19.1, "LDA": 18.1, "HSE06": 18.5}, {"member": "HfO2", "r²SCAN+rVV10": 17.1, "r²SCAN": 17.7, "PBEsol": 18.0, "LDA": 17.2, "HSE06": 17.4}, {"member": "ZrO2", "r²SCAN+rVV10": 19.3, "r²SCAN": 20.0, "PBEsol": 20.2, "LDA": 19.0, "HSE06": 19.5}], "agreement": {"margin": 0.2, "all methods": {"on_each_member's_sign": {"agree": 3, "disagree": 0}, "on_each_pair's_order": {"agree": 3, "disagree": 0}}, "r²SCAN against r²SCAN+rVV10": {"on_each_member's_sign": {"agree": 3, "disagree": 0}, "on_each_pair's_order": {"agree": 3, "disagree": 0}, "mean_difference": 0.633, "mean_absolute_difference_as_percent_of_the_mean_size": 3.5, "mean_absolute_difference_in_changes_between_members_as_percent_of_their_mean_size": 4.5}, "PBEsol against r²SCAN+rVV10": {"on_each_member's_sign": {"agree": 3, "disagree": 0}, "on_each_pair's_order": {"agree": 3, "disagree": 0}, "mean_difference": 0.9, "mean_absolute_difference_as_percent_of_the_mean_size": 4.9, "mean_absolute_difference_in_changes_between_members_as_percent_of_their_mean_size": 0.0}, "LDA against r²SCAN+rVV10": {"on_each_member's_sign": {"agree": 3, "disagree": 0}, "on_each_pair's_order": {"agree": 3, "disagree": 0}, "mean_difference": -0.1, "mean_absolute_difference_as_percent_of_the_mean_size": 0.9, "mean_absolute_difference_in_changes_between_members_as_percent_of_their_mean_size": 18.2}, "HSE06 against r²SCAN+rVV10": {"on_each_member's_sign": {"agree": 3, "disagree": 0}, "on_each_pair's_order": {"agree": 3, "disagree": 0}, "mean_difference": 0.267, "mean_absolute_difference_as_percent_of_the_mean_size": 1.5, "mean_absolute_difference_in_changes_between_members_as_percent_of_their_mean_size": 4.5}}}]}